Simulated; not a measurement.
{"pair": "Si–Ge", "atomic_numbers": [14, 32], "series": ["Short-range repulsion between Si and another atom", "Short-range repulsion between Ge and another atom"], "about": "The energy of two neutral atoms as they're pushed together, over that of the separate atoms in the same method. It sets how an ion scatters and slows in plasma etching, sputtering and implantation. Each value is that of the lowest electronic state found with the nuclei at rest. A real collision can be too fast to stay in that state, and can eject electrons, and in a solid the neighbours change the last few eV.", "method": "All-electron calculations in PySCF, spin-unrestricted, with scalar relativity (spin-free X2C), Gaussian nuclei, density fitting and no spin–orbit coupling. The basis is Dyall's uncontracted all-electron triple-zeta one, to which we added even-tempered diffuse functions, and d and f functions in its gaps. It has no counterpoise correction. Of the functionals, r²SCAN is the main one, and only ωB97M-V has a term for dispersion.", "search": "At each distance r²SCAN searched the spins and the numbers of filled σ, π, δ and φ orbitals, in the like double-zeta basis, with real orbitals and the symmetry C2v. It moved one electron at a time, tried the neighbouring distances' configurations and orbitals, and tried opposite spins on the two atoms. The other methods ranked up to twelve of its configurations within 2 eV of its lowest, in that basis. Its own lowest few and each of theirs were then run in the triple-zeta basis, where each method gives its lowest. They all start from r²SCAN's orbitals, so they can miss a state that it puts higher or lacks, as where Hartree–Fock would part the two spins further, or slide into another of the same symmetry. No solution's stability was tested, so one may be a saddle point, and too high. For each free atom, up to eight within 2 eV were run in every method. A d-block atom was also run from every high-spin filling of its s and d orbitals, and of their hybrids. Under about 100 eV, Hartree–Fock then made a like search of its own for the pair, and gives the lower of its two results. MP2 and CCSD(T) weren't run on that search's states.", "correlated_methods": "CCSD(T) is unrestricted MP2 in the triple-zeta basis, plus the difference between CCSD(T) and MP2 in the double-zeta one, without its highest empty orbitals. For the pair it's the lowest over the configurations that are lowest in r²SCAN, ωB97M-V or MP2. A run with an amplitude over 0.6 has broken down, and isn't counted, for the pair or for an atom. CCSD(T) also needs the same Hartree–Fock determinant in both bases. So under 100 eV it isn't given where a jump in the difference between their MP2 correlation energies suggests otherwise, as at about 0.2% of points. MP2 and CCSD(T) correlate the outer 34 of the 46 electrons, and are given only at distances where a gap still lies between those and the rest. In MP2 tests of four heavy pairs that freeze shallow shells, that raised the repulsion by up to 4% at 20 to 110 eV, and by up to 16% at a few eV.", "formulas": "ZBL, Kr–C and Molière aren't calculations of this pair. They're the general screened Coulomb formulas that simulators of sputtering and implantation use, with the last two on Firsov's screening length, as in SDTrimSP's manual (Mutzke et al., report IPP 2019-02).", "numerical_checks": "A sample of 89 pairs was searched again, about twice as widely. Atoms with open d shells are the hardest to search, and there is one such atom in 39 of those pairs, and two in 14. Of the sample's 1845 distances, the second search was over 0.05 eV lower at 5 (at worst by 0.08 eV, for Mg–La at 2.2 Å, or 4% of its energy of 2.11 eV), and the first at 4 (at worst by 0.12 eV, for Br–Zr at 2 Å, or 7.1% of its energy of -1.67 eV). At 24 test geometries of 12 pairs, a much finer grid, exact integrals on the same density, and dropping fewer nearly dependent functions each moved r²SCAN's repulsion by at most 0.004 eV, and at most 0.7%.", "lab_check": "This sort of pair hasn't been checked against measurements, which we have only for pairs of noble gases. Pairs of noble gases missed our check against 26 curves of 14 pairs, which were fitted to the scattering of fast beams between 1954 and 1974, and mostly come from one review (Leonas, Sov. Phys. Usp. 15, 266 (1973)). At the middles of those curves, from 0.4 to 78 eV, r²SCAN's closest approach is off by a mean 5.4% (the mark was 5%, the signed mean is +3.7% and the worst 13%), CCSD(T)'s by 5.4% and the ZBL formula's by 9.7%. In its changes between pairs, of a mean 0.61 Å, r²SCAN is off by 21% (the mark was a third), with the right sign in 219 of the 222 over 0.1 Å.", "free_atoms_in_r²SCAN": {"Si": {"spin": 2, "highest_filled_level_eV": -4.9}, "Ge": {"spin": 2, "highest_filled_level_eV": -4.69}}, "energies_eV": [{"distance_Å": 0.2, "r²SCAN": 8528.5, "LDA": 8511.7, "PBE0": 8525.4, "ωB97M-V": 8529.3, "Hartree–Fock": 8536.3, "MP2": 8531.3, "CCSD(T)": 8531.3, "ZBL": 8384.5, "Kr–C": 8467.2, "Molière": 8194.1}, {"distance_Å": 0.25, "r²SCAN": 5338.7, "LDA": 5325.5, "PBE0": 5336.6, "ωB97M-V": 5340.0, "Hartree–Fock": 5345.7, "MP2": 5341.2, "CCSD(T)": 5341.1, "ZBL": 5212.5, "Kr–C": 5327.8, "Molière": 5246.7}, {"distance_Å": 0.3, "r²SCAN": 3481.7, "LDA": 3470.1, "PBE0": 3480.5, "ωB97M-V": 3483.2, "Hartree–Fock": 3491.1, "MP2": 3484.0, "CCSD(T)": 3484.6, "ZBL": 3426.9, "Kr–C": 3546.2, "Molière": 3585.1}, {"distance_Å": 0.35, "r²SCAN": 2346.6, "LDA": 2337.1, "PBE0": 2345.5, "ωB97M-V": 2347.9, "Hartree–Fock": 2352.8, "MP2": 2348.3, "CCSD(T)": 2348.6, "ZBL": 2348.2, "Kr–C": 2455.8, "Molière": 2564.7}, {"distance_Å": 0.4, "r²SCAN": 1641.2, "LDA": 1633.2, "PBE0": 1640.2, "ωB97M-V": 1642.3, "Hartree–Fock": 1645.8, "MP2": 1642.3, "CCSD(T)": 1642.3, "ZBL": 1661.9, "Kr–C": 1752.3, "Molière": 1896.5}, {"distance_Å": 0.45, "r²SCAN": 1189.8, "LDA": 1182.4, "PBE0": 1188.7, "ωB97M-V": 1190.3, "Hartree–Fock": 1193.9, "MP2": 1190.2, "CCSD(T)": 1190.3, "ZBL": 1207.2, "Kr–C": 1280.4, "Molière": 1437.0}, {"distance_Å": 0.5, "r²SCAN": 888.6, "LDA": 882.1, "PBE0": 887.9, "ωB97M-V": 889.2, "Hartree–Fock": 893.3, "MP2": 889.1, "CCSD(T)": 889.4, "ZBL": 896.1, "Kr–C": 954.1, "Molière": 1108.8}, {"distance_Å": 0.6, "r²SCAN": 509.7, "LDA": 504.6, "PBE0": 509.7, "ωB97M-V": 510.4, "Hartree–Fock": 515.4, "MP2": 509.9, "CCSD(T)": 510.8, "ZBL": 519.4, "Kr–C": 555.4, "Molière": 686.2}, {"distance_Å": 0.7, "r²SCAN": 289.4, "LDA": 285.9, "PBE0": 289.6, "ωB97M-V": 290.0, "Hartree–Fock": 293.1, "MP2": 289.2, "CCSD(T)": 289.8, "ZBL": 317.1, "Kr–C": 339.8, "Molière": 439.9}, {"distance_Å": 0.8, "r²SCAN": 169.9, "LDA": 167.2, "PBE0": 170.3, "ωB97M-V": 170.5, "Hartree–Fock": 173.1, "MP2": 169.6, "CCSD(T)": 170.2, "ZBL": 201.2, "Kr–C": 216.1, "Molière": 288.8}, {"distance_Å": 0.9, "r²SCAN": 104.5, "LDA": 102.3, "PBE0": 104.9, "ωB97M-V": 105.0, "Hartree–Fock": 107.6, "MP2": 104.2, "CCSD(T)": 104.8, "ZBL": 131.5, "Kr–C": 141.5, "Molière": 192.8}, {"distance_Å": 1.0, "r²SCAN": 66.74, "LDA": 64.84, "PBE0": 67.2, "ωB97M-V": 67.23, "Hartree–Fock": 69.9, "MP2": 66.55, "CCSD(T)": 67.11, "ZBL": 88.03, "Kr–C": 94.87, "Molière": 130.4}, {"distance_Å": 1.1, "r²SCAN": 43.51, "LDA": 41.78, "PBE0": 43.94, "ωB97M-V": 43.92, "Hartree–Fock": 46.72, "MP2": 43.34, "CCSD(T)": 43.91, "ZBL": 60.12, "Kr–C": 64.77, "Molière": 89.12}, {"distance_Å": 1.2, "r²SCAN": 28.33, "LDA": 26.72, "PBE0": 28.72, "ωB97M-V": 28.68, "Hartree–Fock": 31.59, "MP2": 28.17, "CCSD(T)": 28.73, "ZBL": 41.78, "Kr–C": 44.86, "Molière": 61.42}, {"distance_Å": 1.3, "r²SCAN": 18.01, "LDA": 16.49, "PBE0": 18.36, "ωB97M-V": 18.33, "Hartree–Fock": 21.27, "MP2": 17.84, "CCSD(T)": 18.39, "ZBL": 29.49, "Kr–C": 31.43, "Molière": 42.63}, {"distance_Å": 1.4, "r²SCAN": 10.88, "LDA": 9.438, "PBE0": 11.2, "ωB97M-V": 11.19, "Hartree–Fock": 14.06, "MP2": 10.69, "CCSD(T)": 11.21, "ZBL": 21.11, "Kr–C": 22.22, "Molière": 29.76}, {"distance_Å": 1.5, "r²SCAN": 5.97, "LDA": 4.608, "PBE0": 6.262, "ωB97M-V": 6.284, "Hartree–Fock": 9.016, "MP2": 5.758, "CCSD(T)": 6.237, "ZBL": 15.31, "Kr–C": 15.83, "Molière": 20.89}, {"distance_Å": 1.6, "r²SCAN": 2.658, "LDA": 1.37, "PBE0": 2.926, "ωB97M-V": 2.976, "Hartree–Fock": 5.567, "MP2": 2.425, "CCSD(T)": 2.859, "ZBL": 11.24, "Kr–C": 11.34, "Molière": 14.72}, {"distance_Å": 1.8, "r²SCAN": -0.999, "LDA": -2.011, "PBE0": -0.786, "ωB97M-V": -0.659, "Hartree–Fock": 1.209, "MP2": -1.103, "CCSD(T)": -0.759, "ZBL": 6.259, "Kr–C": 5.914, "Molière": 7.398}, {"distance_Å": 2.0, "r²SCAN": -2.724, "LDA": -3.497, "PBE0": -2.53, "ωB97M-V": -2.363, "Hartree–Fock": -0.689, "MP2": -2.395, "CCSD(T)": -2.338, "ZBL": 3.62, "Kr–C": 3.129, "Molière": 3.764}], "closest_approach": {"about": "The turning point of a head-on collision with that energy in the centre-of-mass frame, by interpolating each method's energies.", "values": [{"energy_eV": 1, "distance_Å": {"r²SCAN": 1.672, "LDA": 1.615, "PBE0": 1.684, "ωB97M-V": 1.689, "Hartree–Fock": 1.815, "MP2": 1.66, "CCSD(T)": 1.682, "ZBL": 2.519, "Kr–C": 2.367, "Molière": 2.401}, "formulas'_errors_in_%_of_r²SCAN's_distance": {"ZBL": 50.7, "Kr–C": 41.6, "Molière": 43.6}, "of_the_methods_but_Hartree–Fock": {"spread_in_%_of_r²SCAN's_distance": 4.4, "against_ZBL": "all stop the atoms closer together"}}, {"energy_eV": 3, "distance_Å": {"r²SCAN": 1.587, "LDA": 1.544, "PBE0": 1.597, "ωB97M-V": 1.599, "Hartree–Fock": 1.699, "MP2": 1.579, "CCSD(T)": 1.595, "ZBL": 2.072, "Kr–C": 2.013, "Molière": 2.068}, "formulas'_errors_in_%_of_r²SCAN's_distance": {"ZBL": 30.5, "Kr–C": 26.8, "Molière": 30.3}, "of_the_methods_but_Hartree–Fock": {"spread_in_%_of_r²SCAN's_distance": 3.5, "against_ZBL": "all stop the atoms closer together"}}, {"energy_eV": 10, "distance_Å": {"r²SCAN": 1.415, "LDA": 1.39, "PBE0": 1.421, "ωB97M-V": 1.421, "Hartree–Fock": 1.477, "MP2": 1.412, "CCSD(T)": 1.421, "ZBL": 1.639, "Kr–C": 1.638, "Molière": 1.712}, "formulas'_errors_in_%_of_r²SCAN's_distance": {"ZBL": 15.8, "Kr–C": 15.8, "Molière": 21.0}, "of_the_methods_but_Hartree–Fock": {"spread_in_%_of_r²SCAN's_distance": 2.2, "against_ZBL": "all stop the atoms closer together"}}, {"energy_eV": 30, "distance_Å": {"r²SCAN": 1.187, "LDA": 1.175, "PBE0": 1.19, "ωB97M-V": 1.19, "Hartree–Fock": 1.213, "MP2": 1.186, "CCSD(T)": 1.19, "ZBL": 1.295, "Kr–C": 1.313, "Molière": 1.398}, "formulas'_errors_in_%_of_r²SCAN's_distance": {"ZBL": 9.1, "Kr–C": 10.7, "Molière": 17.8}, "of_the_methods_but_Hartree–Fock": {"spread_in_%_of_r²SCAN's_distance": 1.3, "against_ZBL": "all stop the atoms closer together"}}, {"energy_eV": 100, "distance_Å": {"r²SCAN": 0.909, "LDA": 0.905, "PBE0": 0.91, "ωB97M-V": 0.911, "Hartree–Fock": 0.916, "MP2": 0.909, "CCSD(T)": 0.91, "ZBL": 0.968, "Kr–C": 0.987, "Molière": 1.07}, "formulas'_errors_in_%_of_r²SCAN's_distance": {"ZBL": 6.4, "Kr–C": 8.5, "Molière": 17.6}, "of_the_methods_but_Hartree–Fock": {"spread_in_%_of_r²SCAN's_distance": 0.6, "against_ZBL": "all stop the atoms closer together"}}, {"energy_eV": 300, "distance_Å": {"r²SCAN": 0.693, "LDA": 0.691, "PBE0": 0.694, "ωB97M-V": 0.694, "Hartree–Fock": 0.696, "MP2": 0.693, "CCSD(T)": 0.694, "ZBL": 0.712, "Kr–C": 0.727, "Molière": 0.791}, "formulas'_errors_in_%_of_r²SCAN's_distance": {"ZBL": 2.7, "Kr–C": 4.8, "Molière": 14.0}, "of_the_methods_but_Hartree–Fock": {"spread_in_%_of_r²SCAN's_distance": 0.4, "against_ZBL": "all stop the atoms closer together"}}, {"energy_eV": 1000, "distance_Å": {"r²SCAN": 0.4795, "LDA": 0.4783, "PBE0": 0.4793, "ωB97M-V": 0.4796, "Hartree–Fock": 0.4802, "MP2": 0.4796, "CCSD(T)": 0.4796, "ZBL": 0.4812, "Kr–C": 0.4918, "Molière": 0.521}, "formulas'_errors_in_%_of_r²SCAN's_distance": {"ZBL": 0.4, "Kr–C": 2.6, "Molière": 8.6}, "of_the_methods_but_Hartree–Fock": {"spread_in_%_of_r²SCAN's_distance": 0.3, "against_ZBL": "all stop the atoms closer together"}}, {"energy_eV": 3000, "distance_Å": {"r²SCAN": 0.3184, "LDA": 0.3179, "PBE0": 0.3183, "ωB97M-V": 0.3184, "Hartree–Fock": 0.3187, "MP2": 0.3185, "CCSD(T)": 0.3185, "ZBL": 0.3171, "Kr–C": 0.3222, "Molière": 0.3259}, "formulas'_errors_in_%_of_r²SCAN's_distance": {"ZBL": -0.4, "Kr–C": 1.2, "Molière": 2.4}, "of_the_methods_but_Hartree–Fock": {"spread_in_%_of_r²SCAN's_distance": 0.2, "against_ZBL": "all stop the atoms farther apart"}}]}, "momentum_transfer_cross_section": {"about": "The classical scattering integral of 1 − cos θ over the impact area, at that energy in the centre-of-mass frame, by our own quadrature. A calculated curve counts only where it's positive, so the pair's attraction is left out. The nuclear stopping is the energy that the moving atom loses to one at rest, integrated over the impact area, and so is that area times half its loss in a head-on collision. It's for the elements' mean masses, and leaves out electronic stopping.", "values": [{"energy_eV": 100, "area_Å²": {"r²SCAN": 3.12, "LDA": 3.08, "PBE0": 3.13, "ωB97M-V": 3.13, "Hartree–Fock": 3.18, "MP2": 3.12, "CCSD(T)": 3.13, "ZBL": 3.53, "Kr–C": 3.67, "Molière": 4.27}, "formulas'_errors_in_%_of_r²SCAN's_area": {"ZBL": 13.2, "Kr–C": 17.7, "Molière": 36.7}, "nuclear_stopping": {"Si on Ge": {"energy_in_the_laboratory_eV": 139, "eV_Å²": {"r²SCAN": 174.0, "ZBL": 197.0}}, "Ge on Si": {"energy_in_the_laboratory_eV": 359, "eV_Å²": {"r²SCAN": 450.0, "ZBL": 509.0}}}}, {"energy_eV": 300, "area_Å²": {"r²SCAN": 1.83, "LDA": 1.82, "PBE0": 1.83, "ωB97M-V": 1.83, "Hartree–Fock": 1.84, "MP2": 1.83, "CCSD(T)": 1.83, "ZBL": 1.98, "Kr–C": 2.07, "Molière": 2.45}, "formulas'_errors_in_%_of_r²SCAN's_area": {"ZBL": 8.3, "Kr–C": 13.0, "Molière": 34.1}, "nuclear_stopping": {"Si on Ge": {"energy_in_the_laboratory_eV": 416, "eV_Å²": {"r²SCAN": 306.0, "ZBL": 331.0}}, "Ge on Si": {"energy_in_the_laboratory_eV": 1076, "eV_Å²": {"r²SCAN": 791.0, "ZBL": 857.0}}}}, {"energy_eV": 1000, "area_Å²": {"r²SCAN": 0.94, "LDA": 0.935, "PBE0": 0.94, "ωB97M-V": 0.94, "Hartree–Fock": 0.944, "MP2": 0.94, "CCSD(T)": 0.941, "ZBL": 0.95, "Kr–C": 0.993, "Molière": 1.15}, "formulas'_errors_in_%_of_r²SCAN's_area": {"ZBL": 1.1, "Kr–C": 5.6, "Molière": 22.3}, "nuclear_stopping": {"Si on Ge": {"energy_in_the_laboratory_eV": 1387, "eV_Å²": {"r²SCAN": 524.0, "ZBL": 530.0}}, "Ge on Si": {"energy_in_the_laboratory_eV": 3586, "eV_Å²": {"r²SCAN": 1360.0, "ZBL": 1370.0}}}}, {"energy_eV": 3000, "area_Å²": {"r²SCAN": 0.436, "LDA": 0.435, "PBE0": 0.436, "ωB97M-V": 0.436, "Hartree–Fock": 0.437, "MP2": 0.436, "CCSD(T)": 0.436, "ZBL": 0.436, "Kr–C": 0.454, "Molière": 0.488}, "formulas'_errors_in_%_of_r²SCAN's_area": {"ZBL": 0.1, "Kr–C": 4.1, "Molière": 11.9}, "nuclear_stopping": {"Si on Ge": {"energy_in_the_laboratory_eV": 4160, "eV_Å²": {"r²SCAN": 730.0, "ZBL": 730.0}}, "Ge on Si": {"energy_in_the_laboratory_eV": 10758, "eV_Å²": {"r²SCAN": 1890.0, "ZBL": 1890.0}}}}]}, "electronic_states": {"about": "In r²SCAN. The screening is the energy as a share of the bare nuclei's repulsion. The spin is the excess of electrons with one spin over those with the other, or 2S. Where S² is well over S(S + 1), the determinant mixes several spin states, and its spin needn't be the true ground state's. Other methods' spins are given where their lowest configuration's differs. A dipole is positive if the second atom's end is. The next configuration's energy is over the lowest's, and is given only where one that was run lies within 1 eV. It has to differ in its numbers of σ, π, δ or φ electrons, or of doubly filled orbitals.", "values": [{"distance_Å": 0.2, "screening": 0.264, "electrons": "21 σ, 20 π, 5 δ", "spin": 2, "S²": 2.0, "highest_filled_level_eV": -4.15, "dipole_D": -0.11, "starts_tried": 15}, {"distance_Å": 0.25, "screening": 0.207, "electrons": "21 σ, 20 π, 5 δ", "spin": 2, "S²": 2.0, "highest_filled_level_eV": -3.54, "dipole_D": -0.26, "starts_tried": 17}, {"distance_Å": 0.3, "screening": 0.162, "electrons": "21 σ, 21 π, 4 δ", "spin": 2, "S²": 2.01, "highest_filled_level_eV": -3.03, "dipole_D": 0.26, "next_configuration_eV": 0.18, "starts_tried": 19}, {"distance_Å": 0.35, "screening": 0.127, "electrons": "20 σ, 22 π, 4 δ", "spin": 2, "S²": 2.01, "highest_filled_level_eV": -2.43, "dipole_D": -3.8, "next_configuration_eV": 0.18, "starts_tried": 19}, {"distance_Å": 0.4, "screening": 0.102, "electrons": "21 σ, 21 π, 4 δ", "spin": 2, "S²": 2.0, "highest_filled_level_eV": -2.62, "dipole_D": -1.38, "spin_in_other_methods": {"ωB97M-V": 0, "MP2": 0, "CCSD(T)": 0}, "next_configuration_eV": 0.47, "starts_tried": 15}, {"distance_Å": 0.45, "screening": 0.083, "electrons": "22 σ, 20 π, 4 δ", "spin": 0, "S²": 0.0, "highest_filled_level_eV": -3.23, "dipole_D": 0.91, "next_configuration_eV": 0.99, "starts_tried": 13}, {"distance_Å": 0.5, "screening": 0.0689, "electrons": "22 σ, 20 π, 4 δ", "spin": 0, "S²": 0.0, "highest_filled_level_eV": -4.39, "dipole_D": 1.57, "starts_tried": 5}, {"distance_Å": 0.6, "screening": 0.0474, "electrons": "22 σ, 20 π, 4 δ", "spin": 0, "S²": 0.0, "highest_filled_level_eV": -7.43, "dipole_D": 0.79, "starts_tried": 5}, {"distance_Å": 0.7, "screening": 0.0314, "electrons": "22 σ, 20 π, 4 δ", "spin": 0, "S²": 0.0, "highest_filled_level_eV": -7.45, "dipole_D": 0.32, "starts_tried": 5}, {"distance_Å": 0.8, "screening": 0.0211, "electrons": "22 σ, 20 π, 4 δ", "spin": 0, "S²": 0.0, "highest_filled_level_eV": -7.6, "dipole_D": 0.12, "starts_tried": 5}, {"distance_Å": 0.9, "screening": 0.0146, "electrons": "22 σ, 20 π, 4 δ", "spin": 0, "S²": 0.0, "highest_filled_level_eV": -7.71, "dipole_D": -0.01, "starts_tried": 5}, {"distance_Å": 1.0, "screening": 0.0103, "electrons": "22 σ, 20 π, 4 δ", "spin": 0, "S²": 0.0, "highest_filled_level_eV": -7.79, "dipole_D": -0.07, "starts_tried": 5}, {"distance_Å": 1.1, "screening": 0.00742, "electrons": "22 σ, 20 π, 4 δ", "spin": 0, "S²": 0.0, "highest_filled_level_eV": -7.57, "dipole_D": -0.07, "starts_tried": 5}, {"distance_Å": 1.2, "screening": 0.00527, "electrons": "22 σ, 20 π, 4 δ", "spin": 0, "S²": 0.0, "highest_filled_level_eV": -7.25, "dipole_D": -0.06, "starts_tried": 12}, {"distance_Å": 1.3, "screening": 0.00363, "electrons": "22 σ, 20 π, 4 δ", "spin": 0, "S²": 0.0, "highest_filled_level_eV": -6.94, "dipole_D": -0.05, "starts_tried": 13}, {"distance_Å": 1.4, "screening": 0.00236, "electrons": "22 σ, 20 π, 4 δ", "spin": 0, "S²": 0.0, "highest_filled_level_eV": -6.64, "dipole_D": -0.03, "starts_tried": 15}, {"distance_Å": 1.5, "screening": 0.00139, "electrons": "22 σ, 20 π, 4 δ", "spin": 0, "S²": 0.0, "highest_filled_level_eV": -6.38, "dipole_D": -0.03, "starts_tried": 14}, {"distance_Å": 1.6, "screening": 0.000659, "electrons": "22 σ, 20 π, 4 δ", "spin": 0, "S²": 0.0, "highest_filled_level_eV": -6.15, "dipole_D": -0.02, "next_configuration_eV": 0.75, "starts_tried": 15}, {"distance_Å": 1.8, "screening": -0.000279, "electrons": "23 σ, 19 π, 4 δ", "spin": 2, "S²": 2.01, "highest_filled_level_eV": -5.76, "dipole_D": 0.03, "spin_in_other_methods": {"LDA": 0, "MP2": 0, "CCSD(T)": 0}, "next_configuration_eV": 0.16, "starts_tried": 24}, {"distance_Å": 2.0, "screening": -0.000845, "electrons": "23 σ, 19 π, 4 δ", "spin": 2, "S²": 2.01, "highest_filled_level_eV": -5.36, "dipole_D": 0.07, "next_configuration_eV": 0.45, "starts_tried": 29}]}, "convergence_with_the_basis": [{"distance_Å": 0.3, "r²SCAN_eV": {"double_zeta": 3530.0, "triple_zeta": 3481.7, "quadruple_zeta": 3478.3}, "triple_over_quadruple_in_%": 0.1}, {"distance_Å": 0.7, "r²SCAN_eV": {"double_zeta": 291.6, "triple_zeta": 289.4, "quadruple_zeta": 289.2}, "triple_over_quadruple_in_%": 0.1}, {"distance_Å": 1.2, "r²SCAN_eV": {"double_zeta": 28.64, "triple_zeta": 28.33, "quadruple_zeta": 28.24}, "triple_over_quadruple_in_%": 0.3}, {"distance_Å": 1.6, "r²SCAN_eV": {"double_zeta": 2.778, "triple_zeta": 2.658, "quadruple_zeta": 2.64}, "triple_over_quadruple_in_%": 0.7}], "against_VASP": {"about": "How close VASP's PAW files can come. These are other runs than those above: r²SCAN without spin and with Fermi smearing of 0.3 eV, for the pair and its atoms, so that both codes treat spin and occupations alike. The values are free energies. VASP had its PBE-made files, a cubic box of 11 Å and the stated cutoff. Its error is against PySCF with all electrons, and includes those of its frozen cores, its overlapping spheres, its cutoff and its box, and that of PySCF's basis. The box's reached 3.5% in tests with Cs, at 3 eV. VASP's error is given as a percentage only where the all-electron repulsion is over 3 eV. A null is a run that didn't converge or finish, as VASP's may not where its spheres overlap far.", "values": [{"distance_Å": 0.8, "all_electrons_eV": 169.7, "VASP_eV": {"Si and Ge at 400 eV": 110.7, "Si and Ge_d at 400 eV": 115.6, "Si_sv_GW and Ge_sv_GW at 900 eV": 360.6}, "error_in_%": {"Si and Ge at 400 eV": -34.7, "Si and Ge_d at 400 eV": -31.9, "Si_sv_GW and Ge_sv_GW at 900 eV": 112.5}}, {"distance_Å": 0.9, "all_electrons_eV": 104.3, "VASP_eV": {"Si and Ge at 400 eV": 80.84, "Si and Ge_d at 400 eV": 79.75, "Si_sv_GW and Ge_sv_GW at 900 eV": 203.0}, "error_in_%": {"Si and Ge at 400 eV": -22.5, "Si and Ge_d at 400 eV": -23.5, "Si_sv_GW and Ge_sv_GW at 900 eV": 94.7}}, {"distance_Å": 1.0, "all_electrons_eV": 66.53, "VASP_eV": {"Si and Ge at 400 eV": 58.26, "Si and Ge_d at 400 eV": 56.54, "Si_sv_GW and Ge_sv_GW at 900 eV": 113.4}, "error_in_%": {"Si and Ge at 400 eV": -12.4, "Si and Ge_d at 400 eV": -15.0, "Si_sv_GW and Ge_sv_GW at 900 eV": 70.5}}, {"distance_Å": 1.1, "all_electrons_eV": 43.29, "VASP_eV": {"Si and Ge at 400 eV": 41.06, "Si and Ge_d at 400 eV": 40.23, "Si_sv_GW and Ge_sv_GW at 900 eV": 63.35}, "error_in_%": {"Si and Ge at 400 eV": -5.2, "Si and Ge_d at 400 eV": -7.1, "Si_sv_GW and Ge_sv_GW at 900 eV": 46.3}}, {"distance_Å": 1.2, "all_electrons_eV": 28.11, "VASP_eV": {"Si and Ge at 400 eV": 27.94, "Si and Ge_d at 400 eV": 27.9, "Si_sv_GW and Ge_sv_GW at 900 eV": 35.54}, "error_in_%": {"Si and Ge at 400 eV": -0.6, "Si and Ge_d at 400 eV": -0.8, "Si_sv_GW and Ge_sv_GW at 900 eV": 26.4}}, {"distance_Å": 1.3, "all_electrons_eV": 17.79, "VASP_eV": {"Si and Ge at 400 eV": 18.08, "Si and Ge_d at 400 eV": 18.34, "Si_sv_GW and Ge_sv_GW at 900 eV": 20.08}, "error_in_%": {"Si and Ge at 400 eV": 1.7, "Si and Ge_d at 400 eV": 3.1, "Si_sv_GW and Ge_sv_GW at 900 eV": 12.9}}, {"distance_Å": 1.4, "all_electrons_eV": 10.64, "VASP_eV": {"Si and Ge at 400 eV": 10.92, "Si and Ge_d at 400 eV": 11.14, "Si_sv_GW and Ge_sv_GW at 900 eV": 11.22}, "error_in_%": {"Si and Ge at 400 eV": 2.6, "Si and Ge_d at 400 eV": 4.7, "Si_sv_GW and Ge_sv_GW at 900 eV": 5.4}}, {"distance_Å": 1.5, "all_electrons_eV": 5.694, "VASP_eV": {"Si and Ge at 400 eV": 5.885, "Si and Ge_d at 400 eV": 5.957, "Si_sv_GW and Ge_sv_GW at 900 eV": 5.833}, "error_in_%": {"Si and Ge at 400 eV": 3.4, "Si and Ge_d at 400 eV": 4.6, "Si_sv_GW and Ge_sv_GW at 900 eV": 2.4}}, {"distance_Å": 1.6, "all_electrons_eV": 2.289, "VASP_eV": {"Si and Ge at 400 eV": 2.418, "Si and Ge_d at 400 eV": 2.372, "Si_sv_GW and Ge_sv_GW at 900 eV": 2.349}}, {"distance_Å": 1.8, "all_electrons_eV": -1.568, "VASP_eV": {"Si and Ge at 400 eV": -1.504, "Si and Ge_d at 400 eV": -1.587, "Si_sv_GW and Ge_sv_GW at 900 eV": -1.54}}, {"distance_Å": 2.0, "all_electrons_eV": -3.17, "VASP_eV": {"Si and Ge at 400 eV": -3.147, "Si and Ge_d at 400 eV": -3.181, "Si_sv_GW and Ge_sv_GW at 900 eV": -3.161}}]}, "run_times": ["a free atom's levels in PySCF, in r²SCAN and then Hartree–Fock, to choose its frozen core, 2 runs (1 atoms): 2 to 3 s each on 16 vCPUs (AMD EPYC).", "all-electron runs of a free atom in PySCF: a search of its configurations in r²SCAN, and then LDA, PBE0, ωB97M-V, Hartree–Fock, MP2 and CCSD(T), 2 runs (1 atoms): 12 to 30 s each on 16 vCPUs (AMD EPYC).", "all-electron runs of the pair at each distance in PySCF: a search of its configurations in r²SCAN, and then LDA, PBE0, ωB97M-V, Hartree–Fock, MP2 and CCSD(T) (2 atoms): 2,042 s on 32 vCPUs (AMD EPYC).", "a search of the pair's configurations, in all-electron Hartree–Fock in PySCF (2 atoms): 213 s on 16 vCPUs (AMD EPYC).", "all-electron r²SCAN single points without spin in PySCF, of the pair and its atoms (2 atoms): 43 s on 16 vCPUs (AMD EPYC)."]}